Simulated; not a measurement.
{"formula": "Li2ScPuTe4", "space_group": "P2/m", "property": "effective masses", "method": {"name": "r²SCAN+rVV10 without spin–orbit coupling or phonons, as the bare bands' conductivity masses, averaged over each edge's carriers at 300 K", "program": "The DFT code and BoltzTraP2 26.3.1", "known_error": "We have no test on magnets or on bands as narrow as its electrons', whose masses depend strongly on the functional, and whose real carriers often hop as small polarons."}, "notes": ["A carrier's mass is the harmonic mean over directions.", "The distance to the next band is the least at one k-point, among the states within 0.1 eV of the edge.", "The moments are held in their order, which a real crystal may have lost at 300 K. Another order, even of nearly the same energy, can halve or double a heavy mass.", "In reality an actinide's 5f bands are much changed by spin–orbit coupling and by correlation, which are left out, so the figures for any edge that is made of them are only a rough guide.", "The remaining notes are on the crystal's structure and ground state.", "A partly filled 5f shell has several states in r²SCAN, and a calculation can end in one that is up to 0.1 eV per atom above the lowest, with another gap and another ranking of the magnetic orders.", "With moments on an open 5f shell, the gap in r²SCAN+rVV10 was typically one to two thirds of HSE06's in our tests, both without spin–orbit coupling, which may narrow them.", "r²SCAN+rVV10 can choose the wrong magnetic order, or give one to a crystal that really has none."], "caution": "Some of these results are doubtful; see the notes after them.", "values": {"electron_mass_mₑ": 7.5, "electron_masses_by_direction_mₑ": {"along b": 5.2, "at 8° from c": 6.6, "at 8° from the normal to the bc plane": 18}, "electron_density_of_states_mass_mₑ": 9.5, "effective_density_of_conduction_states_at_300_K_per_cm3": 7.3e+20, "distance_to_the_next_conduction_band_of_its_spin_eV": 0.0, "hole_mass_mₑ": 0.48, "hole_masses_by_direction_mₑ": {"along c": 0.24, "along b": 0.69, "normal to the bc plane": 1.7}, "hole_density_of_states_mass_mₑ": 0.58, "effective_density_of_valence_states_at_300_K_per_cm3": 1.1e+19, "distance_to_the_next_valence_band_of_its_spin_eV": 0.22}, "structure": {"cell": {"a": 7.36, "b": 4.276, "c": 7.479, "beta": 109.43}, "sites": [["Li", "1a", 0, 0, 0], ["Li", "1f", 0, 0.5, 0.5], ["Sc", "1e", 0.5, 0.5, 0], ["Pu", "1g", 0.5, 0, 0.5], ["Te", "2m", 0.2533, 0, 0.7661], ["Te", "2n", 0.2448, 0.5, 0.2325]], "relaxed_in": "r²SCAN+rVV10", "starting_structure": "a calculated one from the Alexandria database"}, "ground_state": {"method": "r²SCAN+rVV10", "program": "dft", "energy_above_hull_meV_per_atom": 25, "magnetic_order": "antiferromagnetic"}, "notes_on_the_results": {"notes": ["HSE06 puts a band edge in another valley, so the masses may differ from these.", "The gap of these bands, 0.57 eV, is well under HSE06's, 1.31, so a light band's mass is probably too light.", "The magnetic cell is twice as large as the crystal's primitive cell. That folds the bands, so the next band can be the same one, brought from another wavevector.", "The remaining notes are on the crystal's structure and ground state.", "The ground state's moments on plutonium are the spins alone, without the orbital moments that spin–orbit coupling brings. The real moments on plutonium, and their order, may be quite different, or they may vanish.", "In rougher runs, whose k-points may differ, another magnetic order lies only 2.0 meV per Pu above the one that is given, and has a gap in r²SCAN+rVV10 that is about 0.3 eV narrower."]}, "run_times": {"this_property": ["r²SCAN+rVV10 single point with band energies, 7 runs (16 atoms, 105 k-points, spin-polarised): from 5.0 min (bands at 1 k-point) to 14 min (bands at 320 k-points) on 16 vCPUs, summing to 58 min.", "BoltzTraP2, band interpolation and Boltzmann transport (16 atoms, 16 bands, 804 irreducible k-points): 29 s on 4 vCPUs (Intel Xeon).", "Together these used 15 vCPU-hours."]}}